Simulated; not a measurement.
{"formula": "PdTeBr2", "space_group": "P-1", "property": "spin–orbit splittings at the band edges", "method": {"name": "r²SCAN with spin–orbit coupling", "program": "dft", "known_error": "In our tests on 11 semiconductors with no atom heavier than tellurium, r²SCAN's split-off energies were typically 5% under the measured ones (in Carrier and Wei, arXiv:cond-mat/0403409), while its gaps are usually too narrow, and its spin splittings have had only one test against measurement (Sakano et al., arXiv:1205.3005)."}, "notes": ["The bands, and so the gap, were made self-consistent with spin–orbit coupling, with no atom moved.", "The crystal has an inversion, which with time reversal keeps every level twofold, so no band's spins are split.", "Coordinates of k are in the reciprocal axes of the conventional cell."], "caution": "The crystal's structure or ground state is in some doubt; see the notes after the results.", "structure": {"cell": {"a": 4.04, "b": 6.824, "c": 8.331, "alpha": 70.05, "beta": 84.22, "gamma": 85.53}, "sites": [["Pd", "2i", 0.2347, 0.2565, 0.4897], ["Te", "2i", 0.3161, 0.991, 0.3297], ["Br", "2i", 0.1841, 0.4739, 0.6916], ["Br", "2i", 0.2949, 0.7908, 0.9338]], "relaxed_in": "r²SCAN+rVV10", "starting_structure": "a calculated one, made by putting other elements into a structure from the Materials Project or the Crystallography Open Database and relaxing it with the learned potential PET-OMat"}, "values": {"r²SCAN_gap_without_the_coupling_eV": 0.84, "r²SCAN_gap_with_the_coupling_eV": 0.81, "valence_top_at": "Γ", "conduction_bottom_at": "near k = (−0.47, 0.04, 0.06)", "valence_spin_splitting_meV": 0, "valence_spin_splitting_coefficient_α_eV_Å": 0, "conduction_spin_splitting_meV": 0, "conduction_spin_splitting_coefficient_α_eV_Å": 0}, "ground_state": {"method": "r²SCAN+rVV10", "program": "dft", "energy_above_hull_meV_per_atom": 0, "magnetic_order": "none"}, "notes_on_the_results": {"notes": ["Without the coupling, neither edge is a threefold level that lies clear of the other bands, so no split-off energy is given.", "The remaining notes are on the crystal's structure and ground state.", "Learned potentials relaxed some other structures of this formula and put them higher, and DFT didn't calculate them, so one may still be lower.", "In our tests on compounds of Rh, Ir, Pd, Pt or Au with oxygen or a halogen, so narrow a gap in r²SCAN+rVV10 was typically 45 to 65% narrower than HSE06's, which may itself be too wide."]}, "run_times": {"this_property": ["r²SCAN single point, 2 runs (8 atoms): 13 s (192 k-points) and 16 s (54 k-points) on 4 vCPUs.", "r²SCAN single point with band energies, 3 runs (8 atoms, 112 k-points): from 17 s (bands at 62 k-points) to 47 s (bands at 322 k-points) on 4 vCPUs, summing to 99 s.", "r²SCAN+SOC single point with band energies (8 atoms, 72 k-points, with a search for the band edges over many further k-points): 24 s on 16 vCPUs (Intel Xeon).", "Together these used 15 vCPU-minutes."]}}